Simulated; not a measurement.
{"material": "amorphous La₆₀Hf₄₀ oxide", "family": "amorphous high-κ oxides", "design": {"base": "Hf", "second": "La", "second_percent": 60, "third": null, "third_percent": 0, "fourth": null, "fourth_percent": 0, "nitrogen": 0}, "nominal_atomic_percent": {"Hf": 14.81, "La": 22.22, "O": 62.96}, "method": "One cell of this glass, which learned potentials quenched from the melt and DFT then relaxed. One cell's values scatter about the glass's. Springs kept the hot anions from pairing. So fast a quench leaves more disorder than a real glass has, and the composition may really crystallise or unmix. VASP then calculated the cells in r²SCAN+rVV10 at one k-point, without spin. A cell counts as relaxed if no force is over 0.15 eV/Å. A learned potential proposes how the ions follow a strain or a field, and directions in which it slides are pinned. That can leave one cell's modulus a fifth too high. The moduli are Voigt's averages, an upper bound. Neighbours are counted within 1.32 times the cation's usual distance to its three nearest anions, and their means are over the cations. The mean bond length averages each kind of bond's median. The formation energy is from the elements' crystals and molecules, whose runs had their own cutoff and k-meshes, with no correction. The electrons' responses are plain r²SCAN's. The spectrum is of independent electrons on a finer mesh, with the empty bands raised by HSE06's shift. Tauc's line is fitted where α is 30,000 to 200,000 per cm, and no gap is given where it ends well below the cells' lowest transitions. The index is at 633 nm, from ε∞ in a finite field, with that spectrum's dispersion.", "check_against_measurements": {"summary": "Against measurements on dense films and bulk glasses of oxides and oxynitrides, this method's mean error, and its root-mean-square error in a change, were: density 1% low and 5% (45 cases); Young's modulus 18% low and 21% (29 cases); index 1% high and 3% (34 cases); dielectric constant κ 3% low and 37% (76 cases); Tauc gap 13% low and 23% (31 cases, and 1 with no value). Over amorphous materials of all sorts, they were 1% high and 2% for 50 bond lengths, and 1% high and 13% for 53 coordination numbers. No formation energy or thermal conductivity was compared.", "properties": {"density": {"bar": "met", "least_change_taken_as_resolved": "12%"}, "Young's modulus": {"bar": "missed, with an error in a change of 21% (23% among films), against a bar of 11% and 64% for predicting no change", "least_change_taken_as_resolved": "26%"}, "refractive index": {"bar": "missed, with an error in a change of 4.1% among films, against a bar of 3.5% and 19% for predicting no change", "least_change_taken_as_resolved": "7%"}, "dielectric constant κ": {"bar": "missed, with an error in a change of 37% (45% among films), against a bar of 15% and 90% for predicting no change", "least_change_taken_as_resolved": "57%"}, "Tauc gap": {"bar": "missed, with an error in a change of 23%, against a bar of 9% and 39% for predicting no change", "least_change_taken_as_resolved": "26%"}, "mean bond length": {"bar": "missed, with an error in a change of 2.7% among films, against a bar of 2% and 22% for predicting no change", "least_change_taken_as_resolved": "4%"}, "mean coordination number": {"bar": "missed, with an error in a change of 13% (15% among films), against a bar of 10% and 69% for predicting no change", "least_change_taken_as_resolved": "17%"}}}, "known_limit": "In the comparison with measurements, five of nine films with much La or Zr had a calculated κ of 1.6 to 1.8 times the measured one, though two of LaLuO₃ had a third too little. So a rise in κ that comes from adding either may not be real.", "atoms_in_the_cell": {"Hf": 14, "La": 22, "O": 61}, "density_g_per_cm3": 7.319, "youngs_modulus_gpa": 89.233, "mean_coordination": 6.417, "mean_bond_length_angstrom": 2.344, "formation_energy_ev_per_atom": -3.755, "bulk_modulus_gpa": 100.856, "shear_modulus_gpa": 32.987, "failures": [], "structure_from_the_learned_potential": {"cubic_cell_side_angstrom": 11.499, "positions_angstrom": {"Hf": [[11.482, 3.663, 1.29], [6.049, 7.043, 6.799], [6.123, 4.495, 3.938], [6.413, 3.281, 0.242], [1.206, 1.94, 7.412], [6.335, 7.137, 10.89], [9.878, 9.596, 1.917], [10.956, 1.338, 4.542], [1.048, 5.212, 9.705], [5.866, 1.232, 5.432], [6.93, 1.442, 8.572], [6.819, 10.796, 11.118], [5.097, 0.958, 2.151], [8.799, 7.19, 5.248]], "La": [[2.671, 1.905, 11.044], [0.547, 8.955, 10.902], [8.849, 3.683, 5.97], [8.66, 10.595, 5.363], [9.084, 7.861, 8.787], [10.373, 0.62, 10.066], [8.479, 1.487, 2.317], [2.642, 3.343, 3.994], [9.242, 4.385, 9.664], [0.622, 5.178, 6.507], [0.812, 0.265, 1.763], [3.351, 9.277, 1.227], [4.07, 3.787, 8.074], [0.422, 7.171, 3.164], [3.876, 11.196, 7.987], [2.78, 10.698, 4.535], [6.556, 9.126, 2.931], [0.428, 9.846, 7.171], [8.733, 6.0, 1.484], [3.502, 7.123, 4.613], [3.485, 5.497, 0.894], [3.435, 7.598, 8.953]], "O": [[5.785, 5.196, 0.129], [2.185, 9.474, 8.725], [5.247, 1.853, 7.351], [7.684, 5.751, 4.02], [8.961, 1.84, 4.625], [2.5, 7.169, 2.183], [10.772, 5.233, 2.308], [8.495, 3.535, 0.244], [6.895, 7.493, 1.348], [6.616, 0.26, 3.615], [4.392, 7.664, 11.236], [2.007, 10.82, 11.402], [2.518, 3.32, 6.416], [8.25, 6.314, 10.513], [10.08, 11.257, 3.213], [1.384, 1.17, 3.966], [1.899, 3.704, 1.685], [0.615, 9.437, 2.192], [5.583, 0.042, 9.612], [6.726, 1.203, 0.754], [6.661, 3.206, 5.367], [10.24, 7.832, 1.006], [10.62, 10.735, 0.369], [8.493, 2.748, 8.099], [8.087, 10.324, 1.348], [1.735, 5.557, 4.536], [8.107, 0.384, 9.895], [7.102, 8.966, 10.281], [10.701, 11.348, 5.832], [4.641, 2.039, 3.912], [7.331, 0.445, 6.716], [6.956, 8.275, 5.39], [0.357, 1.95, 0.03], [10.276, 5.858, 5.254], [4.652, 11.19, 5.761], [8.054, 6.342, 7.012], [10.842, 6.128, 8.708], [10.769, 2.274, 2.571], [5.777, 6.747, 8.821], [5.401, 10.505, 1.12], [0.141, 0.548, 8.339], [5.24, 5.598, 5.764], [6.194, 2.962, 9.752], [0.445, 3.555, 8.492], [11.315, 2.798, 5.904], [4.364, 8.117, 6.802], [6.839, 3.437, 2.39], [9.606, 8.673, 6.48], [4.291, 9.021, 3.393], [2.03, 0.158, 6.582], [2.828, 1.807, 8.729], [10.611, 9.505, 9.218], [4.334, 5.032, 3.198], [1.647, 8.65, 5.124], [1.717, 6.875, 10.638], [11.123, 4.652, 11.064], [9.136, 8.457, 3.573], [2.323, 5.733, 8.07], [2.758, 4.179, 10.342], [4.525, 2.516, 0.922], [3.285, 0.135, 2.251]]}}, "structure_relaxed_by_dft": {"cubic_cell_side_angstrom": 11.4, "positions_angstrom": {"Hf": [[11.372, 3.662, 1.286], [5.984, 6.906, 6.777], [6.044, 4.321, 3.899], [6.389, 3.234, 0.209], [1.219, 1.92, 7.36], [6.278, 7.043, 10.789], [9.803, 9.519, 1.863], [10.816, 1.352, 4.517], [1.055, 5.188, 9.638], [5.865, 1.236, 5.391], [6.865, 1.406, 8.5], [6.736, 10.662, 11.003], [5.085, 0.971, 2.141], [8.693, 7.093, 5.173]], "La": [[2.709, 1.856, 10.902], [0.542, 8.947, 10.761], [8.782, 3.709, 5.924], [8.576, 10.466, 5.3], [8.981, 7.815, 8.716], [10.25, 0.806, 9.968], [8.447, 1.42, 2.215], [2.621, 3.304, 3.973], [9.203, 4.348, 9.531], [0.618, 5.123, 6.462], [0.808, 0.321, 1.742], [3.294, 9.189, 1.222], [4.114, 3.816, 7.996], [0.408, 7.12, 3.181], [3.858, 11.051, 7.869], [2.685, 10.569, 4.486], [6.478, 9.056, 2.916], [0.372, 9.749, 7.113], [8.66, 5.955, 1.459], [3.497, 7.026, 4.59], [3.474, 5.434, 0.898], [3.4, 7.536, 8.89]], "O": [[5.789, 5.152, 0.178], [2.129, 9.391, 8.672], [5.201, 1.81, 7.281], [7.6, 5.609, 4.018], [8.833, 1.854, 4.553], [2.48, 7.112, 2.186], [10.646, 5.208, 2.328], [8.494, 3.379, 0.183], [6.844, 7.458, 1.323], [6.569, 0.24, 3.573], [4.36, 7.618, 11.139], [2.04, 10.796, 11.295], [2.498, 3.291, 6.355], [8.18, 6.237, 10.411], [9.993, 11.135, 3.213], [1.352, 1.187, 3.961], [1.871, 3.722, 1.711], [0.621, 9.395, 2.164], [5.477, 0.052, 9.554], [6.646, 1.17, 0.693], [6.622, 3.203, 5.461], [10.158, 7.796, 0.904], [10.489, 10.758, 0.364], [8.474, 2.648, 8.07], [8.007, 10.248, 1.31], [1.731, 5.486, 4.498], [8.022, 0.33, 9.813], [7.027, 8.852, 10.1], [10.568, 11.277, 5.82], [4.754, 2.211, 3.867], [7.264, 0.37, 6.683], [6.858, 8.14, 5.313], [0.385, 1.993, 0.021], [10.201, 5.811, 5.184], [4.573, 11.147, 5.623], [7.977, 6.204, 6.957], [10.789, 6.102, 8.601], [10.675, 2.254, 2.552], [5.667, 6.526, 8.764], [5.33, 10.415, 1.123], [0.167, 0.528, 8.316], [5.092, 5.46, 5.824], [6.117, 2.977, 9.62], [0.404, 3.497, 8.478], [11.201, 2.796, 5.874], [4.385, 8.109, 6.797], [6.854, 3.358, 2.346], [9.498, 8.575, 6.411], [4.231, 8.942, 3.389], [1.992, 0.142, 6.52], [2.832, 1.777, 8.635], [10.477, 9.432, 9.125], [4.323, 5.038, 3.18], [1.574, 8.504, 5.094], [1.702, 6.849, 10.575], [11.023, 4.683, 10.991], [9.065, 8.334, 3.5], [2.316, 5.699, 7.991], [2.778, 4.174, 10.241], [4.507, 2.546, 0.92], [3.264, 0.216, 2.286]]}}, "run_times": ["melt and quench on the learned potential PET-MAD-S 1.6 (with VASP's single points, to correct its pressure), 6 runs (97 to 100 atoms): 5,620 to 12,018 s each on 4 vCPUs (AMD EPYC, Intel Xeon).", "r²SCAN+rVV10 relaxation in VASP, 6 runs (97 to 100 atoms): 578 to 1,209 s each on 16 vCPUs (AMD EPYC, Intel Xeon).", "r²SCAN response to a field in VASP, 4 runs (97 to 100 atoms): 2,105 to 3,706 s each on 16 vCPUs (AMD EPYC, Intel Xeon).", "r²SCAN+rVV10 force constants in VASP, 4 runs (97 to 100 atoms): 1,093 to 2,041 s each on 16 vCPUs (AMD EPYC, Intel Xeon).", "r²SCAN+rVV10 elastic constants in VASP, 6 runs (97 to 100 atoms): 2,264 to 6,349 s each on 16 vCPUs (AMD EPYC, Intel Xeon).", "HSE06 levels in VASP, 4 runs (97 to 100 atoms): 337 to 788 s each on 16 vCPUs (AMD EPYC, Intel Xeon).", "r²SCAN optical spectrum in VASP, 4 runs (97 to 100 atoms): 952 to 1,481 s each on 16 vCPUs (AMD EPYC)."]}